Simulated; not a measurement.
{"formula": "YRh2B2", "space_group": "I4/mmm", "property": "electric field gradients and quadrupole couplings", "method": {"name": "r²SCAN", "program": "dft", "known_error": "In our tests on 74 crystals, 83 quadrupole couplings of various elements lay typically 10% from the measured ones, and within 25% four times in five, though small ones can be far off."}, "notes": ["The gradients are for atoms at rest. Vzz is the tensor's principal value of largest size. A coupling is the size of eQVzz/h, for the isotope's tabulated quadrupole moment Q (Stone, IAEA, INDC(NDS)-0833, 2021)."], "caution": "Some of these results are doubtful; see the notes after them.", "structure": {"cell": {"a": 3.811, "c": 9.45}, "sites": [["Y", "2a", 0, 0, 0], ["Rh", "4d", 0, 0.5, 0.25], ["B", "4e", 0, 0, 0.3545]], "relaxed_in": "r²SCAN", "starting_structure": "a calculated one from the Alexandria database"}, "values": {"sites": {"Y": {"Vzz_1e21_V_per_m2": -9.97, "asymmetry": 0.0}, "Rh": {"Vzz_1e21_V_per_m2": 6.46, "asymmetry": 0.0}, "B": {"Vzz_1e21_V_per_m2": 0.82, "asymmetry": 0.0, "Vzz_axis": "along c", "isotope": "11B", "quadrupole_coupling_size_MHz": 0.805, "highest_NQR_line_MHz": 0.402}}}, "ground_state": {"method": "r²SCAN", "program": "dft", "energy_above_hull_meV_per_atom": 39, "magnetic_order": "none"}, "notes_on_the_results": {"notes": ["By Löwdin's projections, B's p orbital along the axis of Vzz holds 0.78 electrons, and the two across it 0.87 each on average. These counts move charge from anions to cations, so they compare only between sites with like neighbours, and to about 0.03 electron. In our tests an imbalance of under 0.2 electron followed the gradient poorly.", "At Y and Rh, a coarser mesh of k-points may change the gradient by up to a quarter, or by 0.04 × 10²¹ V/m² where it is small.", "The remaining notes are on the crystal's structure and ground state.", "Another structure of this formula, one built by analogy with a form of YIr₂B₂, in space group Fddd, lies 15 meV per atom below the crystal."]}, "run_times": {"this_property": ["r²SCAN single point with electric field gradients, 2 runs (5 atoms): 14 s (5,400 k-points) and 17 s (3,087 k-points) on 4 vCPUs.", "r²SCAN single point (5 atoms, 1,600 k-points): 9 s on 4 vCPUs (AMD EPYC).", "Together these used 2.7 vCPU-minutes."]}}